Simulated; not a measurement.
{"formula": "Rb4K2BiSb", "space_group": "P-6m2", "property": "band gap", "method": {"name": "HSE06, without phonons or spin–orbit coupling, but for the values that name the coupling", "program": "dft", "known_error": "In our tests on 56 compounds of Tl, Pb or Bi, HSE06 without spin–orbit coupling missed the measured gap by 0.5 eV on average, and was usually too wide."}, "notes": ["The change that spin–orbit coupling makes to the gap is from HSE06 made self-consistent with it.", "The gap with the coupling is the one to compare with measurement.", "In our tests on 16 gaps under 4 eV, HSE06 with the coupling was 0.2 eV narrower than measured on average, and it can be 1 eV narrower in an ionic crystal.", "The remaining notes are on the crystal's structure and ground state.", "The ground state's two gaps alone don't show whether spin–orbit coupling has inverted the bands."], "caution": "Some of these results are doubtful; see the notes after them.", "structure": {"cell": {"a": 6.172, "c": 11.324}, "sites": [["Rb", "2g", 0, 0, 0.3362], ["Rb", "2h", "1/3", "2/3", 0.1681], ["K", "1e", "2/3", "1/3", 0], ["K", "1f", "2/3", "1/3", 0.5], ["Bi", "1a", 0, 0, 0], ["Sb", "1d", "1/3", "2/3", 0.5]], "relaxed_in": "r²SCAN+rVV10", "starting_structure": "a calculated one from the Open Quantum Materials Database"}, "values": {"band_gap_eV": 0.58, "gap_type": "indirect", "valence_top_at": "M", "conduction_bottom_at": "Γ", "least_direct_gap_eV": 0.64, "least_direct_gap_at": "Γ", "band_gap_with_spin_orbit_eV": 0.21, "gap_type_with_spin_orbit": "direct, or nearly so", "least_direct_gap_with_spin_orbit_eV": 0.21}, "ground_state": {"method": "r²SCAN+rVV10", "program": "dft", "energy_above_hull_meV_per_atom": 3, "band_gap_eV": 0.41, "band_gap_with_spin_orbit_eV": 0.14, "magnetic_order": "none"}, "notes_on_the_results": {"notes": ["In so narrow a gap the coupling may have inverted the bands, which this calculation doesn't check."]}, "run_times": {"this_property": ["HSE06 single point with band energies, 3 runs (8 atoms): from 18 s (32 k-points, bands at 2 k-points) to 27 s (75 k-points, bands at 5 k-points) on 16 vCPUs, summing to 65 s.", "HSE06+SOC single point (8 atoms, 32 k-points): 60 s on 16 vCPUs (AMD EPYC).", "HSE06+SOC single point with band energies, 2 runs (8 atoms, 32 k-points, bands at 3 k-points): 2.2 to 7.1 min each on 16 vCPUs.", "Together these used 3.0 vCPU-hours."]}}